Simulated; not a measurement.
{"formula": "Lu2WO6", "space_group": "P2_12_12_1", "property": "point defect", "of": {"defect": "Mg on Lu's site", "site": ["Lu", "4a", 0.0147, 0.1038, 0.4674]}, "method": {"name": "HSE06 supercell at one k-point, with the atoms held where r²SCAN left them after a search in PBEsol, and corrected for its size", "program": "VASP 6.6.1, with our DFT code for the band gap and the permittivities, and pydefect 0.10.1 for the correction", "known_error": "Only two deep acceptors' levels were checked, which were 0.06 and 0.13 eV deeper than measured; it binds localised holes less deeply than our study in r²SCAN, by up to 2 eV in the widest gaps."}, "notes": ["Charges from +1 to −1 were calculated, in a supercell of 72 atoms whose images lie 10.3 Å apart. There, at one mean-value k-point, away from Γ, VASP relaxed eleven defect structures with PBEsol, and then, with r²SCAN, the best at each charge that the defect held. A relaxation stops, often at its first step in the second functional, once it is predicted to gain under 4 meV more in the first or 8 meV in the second, and that gain is counted. One that runs out of steps may have up to 50 meV left. The size correction (after Kumagai and Oba) uses a static permittivity of 17.1 to 19.3 by axis. Of two sites it is on the one that is lowest at a charge of −1, by 0.08 eV in PBEsol. Its other charges were started only there, and on another site its levels may differ.", "This Mg has no valence electron left to give once the defect's charge is −1, so at +1 the further holes are on the host's atoms. Only the nearest neighbours are listed, so longer bonds may be left out.", "In such a compound of W, HSE06's gap may be too wide as well as too narrow, and the levels' depths err with it.", "The remaining notes are on the crystal's structure and ground state.", "In a wide-gap oxide of Ti, V, Nb, Ta, Mo or W, the gap in r²SCAN is typically 0 to 15% below the measured edge of absorption, by our tests.", "With spin–orbit coupling a gap in r²SCAN is usually too narrow, so it needn't be nearer the real one than the gap without."], "caution": "Some of these results are doubtful; see the notes after them.", "values": {"host_band_gap_eV": 4.97, "stable_charges": [1, -1], "transition_levels": [{"charges": "+1/-1", "above_valence_band_eV": 1.13, "below_conduction_band_eV": 3.83}]}, "structure": {"cell": {"a": 5.135, "b": 8.94, "c": 9.753}, "sites": [["Lu", "4a", 0.0147, 0.1038, 0.4674], ["Lu", "4a", 0.04, 0.2194, 0.8736], ["W", "4a", 0.0376, 0.4948, 0.3448], ["O", "4a", 0.09, 0.8421, 0.032], ["O", "4a", 0.1778, 0.6381, 0.8182], ["O", "4a", 0.1776, 0.9543, 0.302], ["O", "4a", 0.1975, 0.6412, 0.2345], ["O", "4a", 0.2345, 0.1155, 0.0699], ["O", "4a", 0.2468, 0.5896, 0.4955]], "relaxed_in": "r²SCAN", "starting_structure": "a calculated one from the Alexandria database"}, "ground_state": {"method": "r²SCAN", "program": "our DFT code", "energy_above_hull_meV_per_atom": 25, "magnetic_order": "none"}, "notes_on_the_results": {"notes": ["VASP then ran HSE06 on three of the defect's structures and on the perfect cell, with the atoms held. Those are the states that were stable in r²SCAN or might become so, and the hybrid hasn't tested any other charge. The valence-band top is the perfect cell's highest level, moved by r²SCAN's step from its k-point to the true top, and the gap of 5.0 eV is HSE06's by our DFT code. These values leave out spin–orbit coupling, which narrows the ground state's gap by 0.15 eV.", "As the Fermi level rises through the gap, the defect's charge goes from +1 to −1. (+1/−1) lies 1.13 eV above the valence-band top and 3.83 eV below the conduction-band bottom. It takes more than one electron at once (negative U), and there the charge 0 lies 0.17 eV higher.", "Counting from the valence-band top, the study from r²SCAN's energies, in the same gap, has (+1/0) unsettled at 0.87 eV; (0/−1) at 1.10 eV. That study's energy at a charge of 0 isn't plain r²SCAN's, whose self-interaction tends to spread a carrier. The trapped hole's energy is taken from its orbital, as calculated in the same structure without that carrier.", "At a charge of −1, it has 5 O at 2.05 to 2.17 Å, where Lu had 7 O at 2.18 to 2.55 Å (of which 2 O are now 2.62 to 2.87 Å away). At a charge of +1, it has 6 O at 2.00 to 2.50 Å, where Lu had 7 O at 2.18 to 2.55 Å (of which 1 O is now 2.89 Å away), and lies 0.5 Å off the site, and one O atom has moved 1.2 Å off its site, and two O have formed a bond of 1.50 Å.", "At a charge of +1, HSE06 leaves a force of 0.8 eV/Å, net of any in the perfect cell, on an atom, so that state might gain up to some tenths of an eV by relaxing. With self-interaction taken out, the study in r²SCAN traps a hole 1.10 eV from the valence-band top, at a charge of 0. Methods can differ by half an eV or more on such a carrier, even on one structure.", "The remaining notes are on the crystal's structure and ground state.", "The crystal lies 25 meV per atom above another structure of this formula, a measured one (COD 7712111) in space group P2/c.", "The ground state's band edges weren't searched for again with spin–orbit coupling, so its gap with that may be too wide."]}, "run_times": {"this_property": ["Our DFT code, r²SCAN single point (36 atoms, 24 k-points): 34 s on 4 vCPUs (AMD EPYC).", "Our DFT code, HSE06 single point with band energies (36 atoms, 18 k-points, bands at 3 k-points): 5.7 min on 16 vCPUs (AMD EPYC).", "Our DFT code, r²SCAN single point with band energies (36 atoms, 54 k-points, bands at 4 k-points): 16 s on 16 vCPUs (AMD EPYC).", "Our DFT code, r²SCAN DFPT Γ-point phonons, permittivity and Born charges with their ground state (36 atoms, 24 k-points, further k-points of its own for the field's response): 3.0 min on 16 vCPUs (AMD EPYC).", "pydefect, finite-size charge corrections, 23 runs: 2 to 3 s each on 4 vCPUs (AMD EPYC), summing to 55 s.", "Its runs, timed or not, include those on the perfect crystal, and the semilocal search for the defect's structures."]}}